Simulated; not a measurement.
{"material": "AgSbO₃/SrTiO₃ on LaAl₀.₂₅Sc₀.₇₅O₃(001)", "family": "junctions of perovskite oxides", "design": {"substrate": "LaAl0.25Sc0.75O3", "face": "001", "first": "AgSbO3", "second": "SrTiO3"}, "method": "PAW at 520 eV. Each layer is relaxed in r²SCAN as a strained bulk crystal. Its band edges are those of a dielectric-dependent hybrid, which is PBE0 with its share of exact exchange set once to the inverse of the layer's electronic permittivity in r²SCAN. r²SCAN adds the shifts from a finer k-mesh and from spin–orbit coupling. The potentials at the atoms of an r²SCAN superlattice line up the two layers, whose middles are held while the interfaces relax, and the barriers are the mean of its two interfaces'.", "check_against_measurements": {"summary": "The barrier for holes was compared with five measured junctions (Schafranek et al., 2011; Treske et al., 2015; Baniecki et al., 2017; Kim et al., 2019; Hoffmann et al., 2026), which are too few for a verdict. Two of the five are photoemission values that their authors think 0.3 and 0.4 eV too small, and two more junctions were left out since laboratories disagree. Its mean error was 0.58 eV in a value, more than the measured values' mean size of 0.34 eV, and 0.43 eV in a change between two junctions, which beats predicting no change (0.73 eV) only through one of the five. Two barriers calculated as 1.1 eV were measured as 0.16 and 0.30 eV, and one calculated as −0.54 eV as 0.15 eV. HSE06, which hadn't been chosen beforehand, did better on the same five, with 0.37 eV in a value and 0.16 eV in a change. The barrier for electrons did worse than predicting no change, with a mean error of 1.2 eV on six junctions, whose values were derived from valence offsets and gaps, or from tunnelling fits that their authors call underestimates (Kim et al., 2017 and 2019; Cho et al., 2021). Alloys and the gaps are unchecked.", "properties": {"barrier for holes": {"bar": "missed, with too few cases, an error in a change of 0.43 eV, against a bar of 0.35 and 0.73 for predicting no change, and an error in a value of 0.58 eV, against a bar of 0.17", "least_change_taken_as_resolved": "0.75 eV"}}, "failed": {"barrier for electrons": "an error in a change of 0.83 eV, against a bar of 0.13 and 0.27 for predicting no change"}}, "no_result": "A layer has next to no gap in r²SCAN, so it has no permittivity to set the hybrid by.", "run_times": ["r²SCAN relaxation of a strained layer in the DFT code, 4 runs (20 atoms): 22 to 61 s each on 16 vCPUs (AMD EPYC, Intel Xeon).", "r²SCAN bands and permittivity of a strained layer in the DFT code, with no result: 15 s on 16 vCPUs (Intel Xeon).", "r²SCAN bands and permittivity of a strained layer in the DFT code (20 atoms): 109 s on 16 vCPUs (Intel Xeon).", "r²SCAN relaxation of the superlattice (120 atoms): 338 s on 16 vCPUs (Intel Xeon)."]}